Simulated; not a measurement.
{"formula": "SrSeO3", "space_group": "Pnma", "property": "large polarons", "method": {"name": "r²SCAN, by Fröhlich's model and Feynman's solution of it, from the band masses, the Born charges and the vibrations at Γ", "program": "dft", "known_error": "In our tests on six simple semiconductors and halides, the electrons' coupling lay within 20% of the value that follows from measurements in five (listed by Devreese, arXiv:cond-mat/0004497) and was half of it in CuCl (whose measured phonon we took from memory), and holes, edges of d or f bands and compounds of Pb, Bi or Po weren't tested."}, "notes": ["Spin–orbit coupling is left out. Where an edge is made of the levels of Se, other than s levels, it can change that carrier's mass severalfold, and the other values change with the mass.", "Masses are in electron masses, at the polar phonons' energy from each band edge, and α is the Fröhlich coupling. The model leaves out short-range forces, which can trap a carrier whatever its α.", "Here k is in the reciprocal vectors of the cell that is given.", "The remaining notes are on the crystal's structure and ground state.", "The gap in r²SCAN is typically 20 to 30% too narrow, by our tests."], "structure": {"cell": {"a": 12.519, "b": 5.475, "c": 4.467}, "sites": [["Sr", "4c", 0.1498, 0.25, 0.0279], ["Se", "4c", 0.421, 0.25, 0.9983], ["O", "4c", 0.4452, 0.25, 0.6241], ["O", "8d", 0.1647, 0.5103, 0.5331]], "relaxed_in": "r²SCAN", "starting_structure": "a calculated one from the Materials Project"}, "values": {"electron_frohlich_coupling": 7.03, "electron_polaron_binding_meV": null, "electron_polaron_mass_m_e": null, "hole_frohlich_coupling": 8.19, "hole_polaron_binding_meV": null, "hole_polaron_mass_m_e": null, "mean_longitudinal_polar_phonon_meV": 38}, "ground_state": {"method": "r²SCAN", "program": "dft", "energy_above_hull_meV_per_atom": 0, "magnetic_order": "none"}, "notes_on_the_results": {"notes": ["ε∞ is 3.24 and ε₀ is 11.1, and 1/ε∞ − 1/ε₀, as a mean over directions, is 0.213. The longitudinal polar modes that screen most lie between 13 and 100 meV. One mean stands for them only roughly.", "Electrons, at a point near k = (0, 0.17, 0.43): the conductivity mass is 2.5, and α uses ⟨√m⟩² = 2.7. Summed over the polar modes, α is 7.03, and with a mean phonon of 38 meV the length √(ħ/2mω) is 6.1 Å. The polaron is bound by 310 meV, and its mass is 67. With the band's anisotropy, the coupling is taken to add to the polaron's mass as α = 7.81 would in a round band. By direction and band, the masses run from about 1.4 to 5.0 or more, so one mass stands for them only roughly. The polaron's binding and mass count as no value, since so strongly coupled a carrier may well trap itself and hop, which a large polaron's model doesn't describe.", "Holes, at the zone-boundary point k = (0, 0.5, 0.5): the conductivity mass is 2.5, and α uses ⟨√m⟩² = 3.6, over 4 bands. Summed over the polar modes, α is 8.19, and with a mean phonon of 38 meV the length √(ħ/2mω) is 5.3 Å. The polaron is bound by 378 meV, and its mass is 480. With the band's anisotropy, the coupling is taken to add to the polaron's mass as α = 11.17 would in a round band. The bands' mixing, which is left out, would make the polaron heavier. By direction and band, the masses run from about 0.99 to 38 or more, so one mass stands for them only roughly. The polaron's binding and mass count as no value, since so strongly coupled a carrier may well trap itself and hop, which a large polaron's model doesn't describe."]}, "run_times": {"this_property": ["r²SCAN DFPT Γ-point phonons, permittivity and Born charges with their ground state (20 atoms, 40 k-points, further k-points of its own for the field's response): 56 s on 16 vCPUs (AMD EPYC).", "r²SCAN single point with band energies, 2 runs (20 atoms, 40 k-points): 13 s (bands at 56 k-points) and 15 s (bands at 204 k-points) on 16 vCPUs (AMD EPYC).", "r²SCAN single point with band energies (20 atoms, 40 k-points, bands at 1 k-point): 14 s on 4 vCPUs (AMD EPYC).", "Together these used 23 vCPU-minutes."]}}